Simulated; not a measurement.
{"formula": "Rh2NiSn", "space_group": "I4/mmm", "property": "Mössbauer parameters", "of": {"nucleus": "119Sn"}, "method": {"name": "r²SCAN", "program": "dft", "known_error": "In our tests its isomer shifts missed 27 measured ones by 0.12 mm/s on average, and its splittings were typically a quarter off, and too large for tin(II)."}, "notes": ["The parameters are for atoms at rest. Velocities are for the γ ray of 23.87 keV. The splitting has the sign of eQVzz, for the excited level's tabulated quadrupole moment Q of −132 mb (Stone, IAEA, INDC(NDS)-0833, 2021).", "The hyperfine field rests on the calculated magnetic order, leaves out its orbital and dipolar parts, and isn't given as a value. At Sb in Pd₂MnSb it was 15% too large (Phys. Rev. C 13, OSTI 7362589).", "The isomer shift is against CaSnO₃ or SnO₂, from the density at the nucleus by a straight line that is fitted to the measured shifts of 27 sites. How well it ranks similar crystals hasn't been tested.", "Spin–orbit coupling is left out, which can move the gradients at and beside Sn. In our tests it moved some heavy elements' by next to nothing, and Bi's in Bi₂Se₃ by over half.", "The gradients are those of the magnetic state, whose order, uneven filling of the orbitals or slight distortion can give a site a gradient or an asymmetry that the structure's symmetry forbids.", "The remaining notes are on the crystal's structure and ground state.", "r²SCAN can give a metal moments that are too large, or that the real one lacks, and can choose the wrong order."], "structure": {"cell": {"a": 4.082, "c": 6.947}, "sites": [["Rh", "4d", 0, 0.5, 0.25], ["Ni", "2a", 0, 0, 0], ["Sn", "2b", 0, 0, 0.5]], "relaxed_in": "r²SCAN", "starting_structure": "a guess, made by putting other elements into another crystal's structure, and relaxing or resizing it with learned potentials"}, "values": {"sites": {"Sn": {"isomer_shift_mm_per_s": 1.32, "quadrupole_splitting_mm_per_s": 0.34, "Vzz_1e21_V_per_m2": -4.16, "asymmetry": 0, "Vzz_axis": "along c", "contact_hyperfine_field_T": null}}}, "ground_state": {"method": "r²SCAN", "program": "dft", "energy_above_hull_meV_per_atom": 0, "magnetic_order": "ferromagnetic"}, "notes_on_the_results": {"notes": ["At Sn the calculation gives a contact hyperfine field of −4.4 T, counted as positive along the crystal's net spin moment.", "By Löwdin's projections, Sn's valence shell holds 1.33 s and 2.83 p electrons, of which the p orbital along the axis of Vzz holds 0.96 electrons, and the two across it 0.93 each on average. These counts move charge from anions to cations, so they compare only between sites with like neighbours, and to about 0.03 electron. In our tests an imbalance of under 0.2 electron followed the gradient poorly. In a few test crystals an s electron was worth about +3.6 mm/s of shift, and a p electron −0.4."]}, "run_times": {"this_property": ["r²SCAN single point with electric field gradients, 2 runs (4 atoms, spin-polarised): 39 s (6,400 k-points) and 80 s (18,000 k-points) on 16 vCPUs (AMD EPYC).", "r²SCAN single point (4 atoms, 3,888 k-points, spin-polarised): 96 s on 4 vCPUs (AMD EPYC).", "Together these used 38 vCPU-minutes."]}}